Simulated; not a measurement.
{"material": "Al0.67Sc0.33N with Mg on 8.33% of the cation sites and O on 8.33% of the anion sites, stress-free", "series": ["Wurtzites with 4 Mg on cation sites and 4 O on anion sites, in a cell of 48 formula units, stress-free: the host changes", "Al0.67Sc0.33N with n Mg on cation sites and n O on anion sites, in a cell of 48 formula units, stress-free: the number n changes", "Al0.67Sc0.33N with 4 X on cation sites and 4 O on anion sites, in a cell of 48 formula units, stress-free: the element X changes"], "method": "Plane-wave PAW DFT in our DFT code, with static nuclei, in a neutral periodic cell of 48 formula units, Al28Sc16Mg4N44O4. Structures were searched with the learned potential PET-MAD, which also proposed the steps, and relaxed on r²SCAN+rVV10's forces at the k-point (¼, ¼, ¼). Values in r²SCAN, PBEsol and LDA are each relaxed again in that functional, on its own lattice, and HSE06's are single points on the r²SCAN+rVV10 structures. Energies, gaps and charges are taken on four k-points that include Γ, after a search for lower electronic states, which also tries spin in the main method, and in the others if the gap is narrow. A gap is between the last filled and the first empty level there, a defect's included. The smooth cutoff is centred at 570 eV, or 510 eV in HSE06. The cell's size and c/a are free, and it keeps its hexagonal shape. The cations are in one fixed quasi-random arrangement. Coordinations are Hoppe's effective ones, with their weighted bond lengths. The dopants' and vacancies' sites aren't searched again in the reversed state, so it can differ in energy. Uniform reversal is a climbing elastic band on which the columns of atoms along c are held in step. The atoms are otherwise free. A barrier is its top over the starting state. That top wasn't tested for a second unstable direction, so a lower way may lie beside it. The polarisation is half the charge that a reversal moves along c, by Berry phases. Those phases, and the images' and the reversed state's energies, are at (¼, ¼, ¼). The steepest slope is the field along c at which the band's own path would run downhill throughout. Nothing is relaxed in a field, so it only estimates the intrinsic coercive field. Real films switch by nuclei and moving walls, at lower fields. The free path holds no atoms, and its barrier depends on the cell's size. It was searched with PET-MAD, on which its way between the saddles rests. The other methods have only the saddle that is highest in the main one.", "known_errors": ["The checks against measurements give mean differences, for r²SCAN+rVV10 unless another method is named. Our marks were set beforehand. A value's is in brackets, and changes between compositions or stresses have to be within 50% of their size, with 80% going the right way.", "The polarisation, against the remanent one of AlScN, AlBN, AlYN, AlGdN, GaScN and ZnMgO films: 7% off on 15 values (mark 10%); the changes are 37% off; 6 of 6 go the right way. This met our marks.", "The steepest slope of a uniform reversal's energy against its polarisation, in stress-free cells, against alloy films' coercive fields: 4.0 times as large on 9 values (mark 50%). This missed our marks. In clamped AlScN it's 6 times. Films switch by nuclei and moving walls.", "That slope's relative changes, against those of coercive fields: the changes are 39% off; 12 of 14 go the right way. This met our marks.", "Barriers have no measured values. Other dopants weren't checked, nor the effects of vacancies.", "VASP's r²SCAN+rVV10 differs by 1% on 6 barriers (of 228 meV per formula unit on average).", "In undoped crystals, on 24 barriers (of 409 meV per formula unit on average), the differences from the RPA are 3% for r²SCAN+rVV10, 4% for r²SCAN, 8% for PBEsol, 4% for LDA and 2% for HSE06.", "The free path is searched twice, the second time harder, and the lower sound one is kept. ", "Our DFT code warns that the Berry phases' mesh is coarse, but 2×2×4 k-points changed 7 polarisations by 0.2% at most.", "Another quasi-random arrangement of the dopants changed 12 uniform barriers by 4% on average, and 19 meV per formula unit at most."], "starting_state": {"r²SCAN+rVV10": {"a_A": 3.292, "c_A": 4.944, "c_over_a": 1.502, "mean_u": 0.4028, "least_and_most_buckling_of_a_column_A": [0.29, 0.6], "volume_per_cation_site_A3": 23.2, "by_element": {"Al": {"coordination": 4.0, "bond_A": 1.905, "bader_charge_e": 2.49}, "Sc": {"coordination": 4.0, "bond_A": 2.074, "bader_charge_e": 1.9}, "Mg": {"coordination": 3.9, "bond_A": 2.048, "bader_charge_e": 1.71}, "N": {"coordination": 3.8, "bond_A": 1.951, "bader_charge_e": -2.29}, "O": {"coordination": 3.8, "bond_A": 2.012, "bader_charge_e": -1.56}}}, "gap_eV": {"r²SCAN+rVV10": 3.44, "HSE06": 4.34}}, "uniform_reversal": {"by the layered hexagonal structure": {"motion": "Each buckled layer flattens, and buckles the other way.", "barrier_meV_per_formula_unit": {"r²SCAN+rVV10": 75.2, "r²SCAN": 83.2, "PBEsol": 50.9, "LDA": 45.0, "HSE06": 75.7}, "polarisation_uC_per_cm2": {"r²SCAN+rVV10": 100.0, "r²SCAN": 101.2, "PBEsol": 97.2, "LDA": 96.5}, "steepest_slope_as_a_field_there_and_back_MV_per_cm": {"r²SCAN+rVV10": [10.3, 10.5], "r²SCAN": [11.2, 11.7], "PBEsol": [7.0, 7.3], "LDA": [6.2, 6.5]}, "reversed_state's_energy_meV_per_formula_unit": {"r²SCAN+rVV10": 16.3, "r²SCAN": 15.7, "PBEsol": 15.2, "LDA": 16.2}, "r²SCAN+rVV10": {"anions'_mean_travel_against_the_cations_A": 0.986, "effective_charge_of_an_anion_over_that_travel_e": -2.94, "images": {"charge_switched_uC_per_cm2": [0.0, 7.6, 17.0, 30.3, 48.8, 74.0, 110.2, 136.1, 157.1, 172.9, 184.0, 192.9, 199.9], "energy_meV_per_formula_unit": [0.0, 4.6, 17.2, 36.6, 55.8, 64.5, 69.0, 74.9, 67.1, 50.0, 33.5, 21.0, 16.3], "largest_force_left_eV_per_A": 0.04}}, "top": {"r²SCAN+rVV10": {"a_A": 3.411, "c_A": 4.429, "c_over_a": 1.298, "mean_u": 0.5357, "least_and_most_buckling_of_a_column_A": [-0.19, -0.1], "volume_per_cation_site_A3": 22.32, "by_element": {"Al": {"coordination": 4.2, "bond_A": 1.945, "bader_charge_e": 2.51}, "Sc": {"coordination": 4.6, "bond_A": 2.094, "bader_charge_e": 1.89}, "Mg": {"coordination": 4.5, "bond_A": 2.076, "bader_charge_e": 1.71}, "N": {"coordination": 4.2, "bond_A": 1.992, "bader_charge_e": -2.29}, "O": {"coordination": 4.0, "bond_A": 2.034, "bader_charge_e": -1.62}}}, "gap_eV": {"r²SCAN+rVV10": 2.29, "HSE06": 3.13}}}}, "lowest_free_path_found": {"search": "PET-MAD relaxed 10 paths, towards 1 reversed state. The one that was kept, by its r²SCAN+rVV10 top, began as the route by the layered hexagonal structure, taken as a moving front. It has 8 high summits in PET-MAD, of which r²SCAN+rVV10 refined 1.", "barrier_meV_per_formula_unit": {"r²SCAN+rVV10": 56.4, "r²SCAN": 58.8, "HSE06": 55.3}, "r²SCAN+rVV10": {"barrier_eV_per_cell": 2.71, "barrier_over_the_lowest_uniform_one": 0.75, "columns_at_the_top": {"under a fifth of the way": 10, "on their way": 10, "over four fifths of the way": 4}}, "top": {"r²SCAN+rVV10": {"a_A": 3.362, "c_A": 4.668, "c_over_a": 1.389, "mean_u": 0.4887, "least_and_most_buckling_of_a_column_A": [-0.45, 0.44], "volume_per_cation_site_A3": 22.85, "by_element": {"Al": {"coordination": 3.9, "bond_A": 1.912, "bader_charge_e": 2.5}, "Sc": {"coordination": 4.4, "bond_A": 2.097, "bader_charge_e": 1.9}, "Mg": {"coordination": 4.0, "bond_A": 2.065, "bader_charge_e": 1.71}, "N": {"coordination": 3.9, "bond_A": 1.964, "bader_charge_e": -2.29}, "O": {"coordination": 3.6, "bond_A": 2.007, "bader_charge_e": -1.56}}}, "gap_eV": {"r²SCAN+rVV10": 2.45, "HSE06": 3.3}}}, "changes": {"from": "AlN with Sc on 33.3% of the cation sites, stress-free", "the barrier to uniform reversal by the layered hexagonal structure, in meV per formula unit": {"r²SCAN+rVV10": -6.6, "r²SCAN": -8.0, "PBEsol": -1.8, "LDA": -1.0, "HSE06": -4.6, "methods_agree_on_the_sign": "too close to tell"}, "the barrier on the lowest free path found, in meV per formula unit": {"r²SCAN+rVV10": -3.6, "r²SCAN": 0.7, "HSE06": -1.6, "methods_agree_on_the_sign": "too close to tell among these, but there is no value in PBEsol and LDA"}, "the polarisation that reverses by the layered hexagonal structure, in μC/cm²": {"r²SCAN+rVV10": -10.5, "r²SCAN": -10.1, "PBEsol": -11.2, "LDA": -12.1, "methods_agree_on_the_sign": "yes"}}, "r²SCAN+rVV10_structure_at_the_top_by_the_layered_hexagonal_structure": {"cell_A": [[10.233, 0.0, 0.0], [0.0, 11.817, 0.0], [0.0, 0.0, 8.858]], "fractional_positions": {"Al": "0.9970 0.0093 0.9657; 0.1604 0.2477 0.9555; 0.9993 0.1623 0.2216; 0.9965 0.0062 0.4662; 0.1601 0.2473 0.4746; 0.9951 0.1627 0.7103; 0.1608 0.9250 0.2154; 0.9924 0.4979 0.4801; 0.9934 0.6700 0.7020; 0.1573 0.9208 0.7154; 0.3281 0.1669 0.2150; 0.5014 0.4132 0.2097; 0.5039 0.2486 0.4595; 0.3338 0.4959 0.9700; 0.5065 0.7490 0.9584; 0.5018 0.9187 0.2178; 0.5083 0.7546 0.4728; 0.5074 0.9170 0.7137; 0.8370 0.2409 0.9559; 0.6720 0.1632 0.2281; 0.6679 0.9993 0.4606; 0.8340 0.2447 0.4757; 0.6712 0.1600 0.7064; 0.8376 0.9267 0.2283; 0.6683 0.4984 0.4719; 0.8310 0.7559 0.4748; 0.6721 0.6707 0.7078; 0.8345 0.9233 0.7034", "Sc": "0.1639 0.4070 0.2207; 0.9978 0.4974 0.9478; 0.1588 0.7537 0.9710; 0.1610 0.7562 0.4652; 0.3302 0.9962 0.9697; 0.5049 0.2470 0.9801; 0.3351 0.0010 0.4672; 0.3333 0.1669 0.7195; 0.5107 0.4141 0.7259; 0.3401 0.6704 0.2166; 0.3366 0.4931 0.4651; 0.3370 0.6724 0.7203; 0.6717 0.9998 0.9741; 0.8267 0.4052 0.2318; 0.8340 0.7581 0.9582; 0.6657 0.6692 0.2249", "Mg": "0.1599 0.4130 0.7106; 0.9965 0.6697 0.2307; 0.8293 0.4120 0.7067; 0.6672 0.5045 0.9625", "N": "0.0002 0.0032 0.2398; 0.1625 0.2347 0.2423; 0.9969 0.1654 0.4856; 0.1533 0.4118 0.4789; 0.9941 0.0018 0.7322; 0.1519 0.2417 0.7300; 0.9993 0.1699 0.9863; 0.1734 0.4108 0.9826; 0.1691 0.7651 0.2319; 0.9839 0.6630 0.4772; 0.1526 0.9283 0.4883; 0.9955 0.5121 0.7208; 0.1518 0.7569 0.7299; 0.9933 0.6624 0.9912; 0.1498 0.9272 0.9843; 0.3341 0.0012 0.2310; 0.5010 0.2466 0.2357; 0.3347 0.1790 0.4805; 0.5118 0.4078 0.4855; 0.3341 0.9862 0.7307; 0.5171 0.2393 0.7366; 0.3202 0.1716 0.9882; 0.4930 0.4200 0.9845; 0.3414 0.4916 0.2327; 0.5033 0.7636 0.2451; 0.3454 0.6708 0.4860; 0.5138 0.9148 0.4861; 0.5159 0.7571 0.7287; 0.3445 0.6610 0.9765; 0.5010 0.9048 0.9874; 0.6659 0.9993 0.2392; 0.8364 0.2341 0.2448; 0.6664 0.1627 0.4766; 0.8318 0.4111 0.4758; 0.6712 0.9990 0.7285; 0.8317 0.2362 0.7282; 0.6829 0.1701 0.9982; 0.6559 0.4940 0.2446; 0.6712 0.6695 0.4818; 0.8340 0.9214 0.4752; 0.6707 0.5143 0.7246; 0.8342 0.7596 0.7172; 0.6635 0.6751 0.9857; 0.8475 0.9264 0.9982", "O": "0.9938 0.4995 0.2489; 0.3313 0.4972 0.7422; 0.8332 0.3973 0.9858; 0.8338 0.7694 0.2490"}}, "notes_on_the_results": {"doubts": ["In PBEsol and LDA no saddle was found near the free path's top, so it has no value there."]}, "run_times": ["one route's r²SCAN+rVV10 relaxations and elastic bands in our DFT code, with starts and steps from PET-MAD (96 atoms): 983 s on 8 vCPUs (Intel Xeon).", "a search for paths with PET-MAD, and its r²SCAN+rVV10 saddles in our DFT code, 2 runs (96 atoms): 2,658 to 4,826 s each on 16 vCPUs (AMD EPYC, Intel Xeon).", "r²SCAN+rVV10 single points in our DFT code, with a search for lower electronic states and Bader charges (96 atoms): 1,194 s on 8 vCPUs (AMD EPYC).", "the phases, bands and saddle relaxed again in r²SCAN, in our DFT code, with steps from PET-MAD (96 atoms): 995 s on 8 vCPUs (AMD EPYC).", "r²SCAN single points in our DFT code, with a search for lower electronic states (96 atoms): 552 s on 8 vCPUs (Intel Xeon).", "the phases, bands and saddle relaxed again in PBEsol, in our DFT code, with steps from PET-MAD (96 atoms): 696 s on 8 vCPUs (AMD EPYC).", "PBEsol single points in our DFT code, with a search for lower electronic states (96 atoms): 122 s on 8 vCPUs (Intel Xeon).", "the phases, bands and saddle relaxed again in LDA, in our DFT code, with steps from PET-MAD (96 atoms): 1,054 s on 8 vCPUs (AMD EPYC).", "LDA single points in our DFT code, with a search for lower electronic states (96 atoms): 91 s on 8 vCPUs (AMD EPYC).", "HSE06 single points in our DFT code, with a search for lower electronic states (96 atoms): 38 s on one H100.", "r²SCAN+rVV10 single points in our DFT code, with a search for lower electronic states and Berry phases (96 atoms): 1,247 s on 8 vCPUs (Intel Xeon).", "r²SCAN single points in our DFT code, with a search for lower electronic states and Berry phases (96 atoms): 705 s on 8 vCPUs (Intel Xeon).", "PBEsol single points in our DFT code, with a search for lower electronic states and Berry phases (96 atoms): 98 s on 8 vCPUs (AMD EPYC).", "LDA single points in our DFT code, with a search for lower electronic states and Berry phases (96 atoms): 122 s on 8 vCPUs (AMD EPYC)."]}